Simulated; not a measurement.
{"formula": "Zr4IrPd", "space_group": "P4/mcc", "property": "Mössbauer parameters", "of": {"nucleus": "193Ir"}, "method": {"name": "r²SCAN", "program": "dft", "known_error": "These runs use's own PAW data, which differ from the ground state's."}, "notes": ["Spin–orbit coupling is left out, which can move the gradients at and beside Ir. In our tests it moved some heavy elements' by next to nothing, and Bi's in Bi₂Se₃ by over half."], "values": {"sites": {"Ir": {"isomer_shift_mm_per_s": 2.4, "quadrupole_splitting_mm_per_s": -3.34, "Vzz_1e21_V_per_m2": -21.7, "asymmetry": 0, "Vzz_axis": "along c (towards a neighbouring Ir)"}}}, "structure": {"cell": {"a": 6.589, "c": 5.587}, "sites": [["Zr", "8m", 0.1572, 0.3312, 0], ["Ir", "2a", 0, 0, 0.25], ["Pd", "2c", 0.5, 0.5, 0.25]], "relaxed_in": "r²SCAN", "starting_structure": "a calculated one from the Alexandria database"}, "ground_state": {"method": "r²SCAN", "program": "dft", "energy_above_hull_meV_per_atom": 22, "magnetic_order": "none"}, "notes_on_the_results": {"notes": ["The parameters are for atoms at rest. Velocities are for the γ ray of 73 keV. The splitting has the sign of eQVzz, for the ground level's tabulated quadrupole moment Q of +751 mb (Stone, IAEA, INDC(NDS)-0833, 2021).", "By Löwdin's projections in the DFT code, Ir's d orbitals hold 7.96 electrons, and dxy + dx²−y² − (dxz + dyz)/2 − dz² is +0.04, with z along the axis of Vzz. These counts move charge from anions to cations, so they compare only between sites with like neighbours, and to about 0.03 electron. A positive imbalance makes Vzz more positive, but uneven p orbitals, which aren't counted, often outweigh it.", "The isomer shift is against Ir metal, from the density at the nucleus by a straight line that is fitted to the measured shifts of 7 sites. So few sites make the known error itself unsure, and five of them are complex ions, which we calculated in salts of our own choice."]}, "run_times": {"this_property": ["r²SCAN single point with electric field gradients (12 atoms, 768 k-points): 48 s on 4 vCPUs (Intel Xeon).", "r²SCAN single point with electric field gradients on a coarser k-mesh as a check (12 atoms, 360 k-points): 50 s on 4 vCPUs (Intel Xeon).", "r²SCAN single point (12 atoms, 360 k-points): 25 s on 4 vCPUs (Intel Xeon).", "Together these used 8.2 vCPU-minutes."]}}